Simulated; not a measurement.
{"what": "The passage of one Mn atom through monolayer 1H-WS₂ with one S vacancy in the upper face.", "series": ["Metals through monolayer 1H-WS₂ with one S vacancy in the upper face (the metal changes)", "Mn through openings in monolayer 1H-WS₂ (the opening changes)", "Mn through sheets with one chalcogen vacancy in the upper face (the sheet changes)"], "method": "Plane-wave PAW DFT in our DFT code, with a smooth cutoff about 480 eV, Gaussian smearing of 0.01 eV, a dipole correction and a search for lower electronic states at each minimum and top. Structures, and every value that names no other method, are from r²SCAN+rVV10 on Γ alone, at its own lattice constant. The values of HSE06+rVV10, rev-vdW-DF2, RPBE are single points at those structures, and not their own minima or saddles. HSE06's rVV10 has our DFT code's own fitted damping. RPBE has no dispersion. Each value under energies includes the change that r²SCAN+rVV10 gave on a Γ-centred 3×3 k-mesh. The periodic cell is neutral, with one guest, and the sheet free-standing, with no substrate, metal film or field. Energies are static, with no zero-point or thermal terms, and with collinear spin and no spin–orbit coupling.", "search": "The learned potential PET-MAD-S 1.6 proposed the structures: it dropped the atom on up to ten spots of each face (or of one, where they're alike) and put it at 16 random places in the sheet, all within 2.4 Å of the defect's middle, and relaxed 14 ways through, of which 3 had their minima relaxed in DFT. The minima and tops given here were then relaxed in r²SCAN+rVV10, with every atom free and the cell fixed, the tops by a climbing elastic band. The atom was also dropped into the widest channel in r²SCAN+rVV10 itself. The path is the lowest over all those hops, which may be joined through copies by symmetry. Hops that looked far lower than the highest weren't climbed. No path was tried on which the atom stays behind in place of one of the sheet's, so a lower route may exist.", "lab_check": "The barriers are unchecked, as we found no measured one for a metal's passage through a known opening. Against related measurements, mostly on supported sheets or bulk crystals, r²SCAN+rVV10 missed two of our marks. Taking a top under the free atom's energy plus 0.3 eV as passable, it gave 4 of 5 reported outcomes (3 of them inferred with DFT's help), but not the only one that was blocked, Au at bilayer silica. For K on graphene it gave a binding 46% (0.46 eV) stronger, and a height just over 7% lower, than those on graphite, against marks of 25% and 7%. It met our marks on 6 bond lengths in graphene's holes (1.2% off on average; 4 are EXAFS fits of N-doped carbon powders) and on adatoms' sites and magnetism (5 of 6 right, but not Co's site).", "known_errors": "The search can miss a lower path or minimum. A second one, with other random starts and twice the effort, moved 5 of 58 random cases' barriers by over 0.1 eV: one down by 0.4 eV (53%), and four up by 8 to 14%. Another learned potential led DFT to a barrier over 0.1 eV lower in 2 of 27 (by 4 to 5%), and to such a deeper minimum in 1 of 28 (by 7% of its binding). Cells about twice as large moved 10 barriers by 0.05 eV on average (1.5% of their mean, but 45% of the smallest), and their binding energies by up to 7%, though the cases that depend most on the k-mesh weren't among them. In 4 cases VASP, on the same structures, differed by up to 0.02 eV in the barrier (at most 8%) and up to 0.13 eV in the binding energy (29% of that one).", "definitions": "A minimum counts if the guest has pulled none of the sheet's atoms from its place and lies within 3.2 Å of the defect's axis, or else only where no other was found. A landing is the lowest such one that an atom dropped from that side relaxed into, which can lie within the sheet, or at which the proposed paths stopped at over 2.1 Å from the middle on that side, if the way from there has the same top. A barrier is the path's top over that landing, so it leaves out the energy to get away again afterwards. The binding energy is the free atom's and the empty sheet's, less that of the deepest minimum that counts, which needn't lie on the path. A height is over the sheet's middle plane, as that lies about the atom. The solid metal is Mn started in its antiferromagnetic γ form, which in r²SCAN+rVV10 slides to bcc.", "empty_sheet": {"cell": "W27S53", "unstrained_lattice_constant_A": 3.17, "faces_are_alike": false, "widest_straight_channel_radius_to_the_nuclei_A": 1.76, "cell_moment_muB": {"r²SCAN+rVV10": 0.0, "HSE06+rVV10": 0.0, "rev-vdW-DF2": 0.0, "RPBE": 0.0}, "highest_filled_and_lowest_empty_level_from_the_upper_vacuum_eV": {"r²SCAN+rVV10": [-5.93, -4.42], "HSE06+rVV10": [-6.2, -4.24]}, "about": "This is the lowest form that was found from starts near the plain cut. One whose atoms have hopped to other sites could be lower.", "largest_move_as_the_opening_relaxed_A": 0.14}, "free_atom_moment_muB": {"r²SCAN+rVV10": 5.0, "HSE06+rVV10": 5.0, "rev-vdW-DF2": 5.0, "RPBE": 5.0}, "outcome": "In r²SCAN+rVV10 the cell's moment is 3 μB at the upper landing and 1 at the top, so the barrier assumes that the spin changes freely on the way.", "energies": {"barrier_from_above_eV": {"r²SCAN+rVV10": 5.47, "HSE06+rVV10": 6.33, "rev-vdW-DF2": 4.62, "RPBE": 5.0}, "barrier_from_below_eV": {"r²SCAN+rVV10": 3.46, "HSE06+rVV10": 4.4, "rev-vdW-DF2": 2.24, "RPBE": 2.8}, "binding_energy_eV": {"r²SCAN+rVV10": 3.22, "HSE06+rVV10": 2.91, "rev-vdW-DF2": 3.19, "RPBE": 2.59}, "top_over_the_free_atom_eV": {"r²SCAN+rVV10": 2.25, "HSE06+rVV10": 3.42, "rev-vdW-DF2": 1.43, "RPBE": 2.41}, "deepest_minimum_over_the_solid_metal_eV": {"r²SCAN+rVV10": 0.23}, "top_over_the_solid_metal_eV": {"r²SCAN+rVV10": 5.71}, "deepest_minimum_over_an_adatom_on_the_perfect_sheet_eV": {"r²SCAN+rVV10": -2.59, "HSE06+rVV10": -2.58, "rev-vdW-DF2": -2.75, "RPBE": -2.64}, "top_over_an_adatom_on_the_perfect_sheet_eV": {"r²SCAN+rVV10": 2.88, "HSE06+rVV10": 3.75, "rev-vdW-DF2": 1.87, "RPBE": 2.36}}, "agreement": {"barrier_from_above": "The 4 functionals span 1.71 eV (31% of r²SCAN+rVV10's value), and agree on the sign.", "binding_energy": "The 4 functionals span 0.63 eV (20% of r²SCAN+rVV10's value), and agree on the sign.", "top_over_the_free_atom": "The 4 functionals span 1.99 eV (88% of r²SCAN+rVV10's value), and agree on the sign."}, "rates": {"about": "log₁₀ of the passages a second of an atom at the upper landing, by Arrhenius's law with an assumed, and not calculated, attempt frequency of 10¹³ per second. It leaves out getting away on the far side, and the atom's leaving by easier ways.", "at_100_C": {"r²SCAN+rVV10": -60.9, "HSE06+rVV10": -72.5, "rev-vdW-DF2": -49.4, "RPBE": -54.5, "spread_in_decades": 23.1}, "at_400_C": {"r²SCAN+rVV10": -28.0, "HSE06+rVV10": -34.4, "rev-vdW-DF2": -21.6, "RPBE": -24.4, "spread_in_decades": 12.8}}, "landing_from_above": {"height_A": 1.91, "nearest_neighbours_A": {"W": [2.64, 2.64, 2.64]}, "guest_hirshfeld_moment_muB": 3.89, "guest_bader_charge_e": 0.62, "largest_move_of_a_sheet_atom_A": 0.07, "cell_moment_muB": {"r²SCAN+rVV10": 3.0, "HSE06+rVV10": 3.0, "rev-vdW-DF2": 3.0, "RPBE": 3.0}, "highest_filled_and_lowest_empty_level_from_the_upper_vacuum_eV": {"r²SCAN+rVV10": [-5.47, -4.08], "HSE06+rVV10": [-5.72, -3.93]}}, "landing_from_below": {"height_A": -3.34, "nearest_neighbours_A": {"S": [2.55, 2.56, 2.56]}, "guest_hirshfeld_moment_muB": 5.43, "guest_bader_charge_e": 0.79, "largest_move_of_a_sheet_atom_A": 0.08, "cell_moment_muB": {"r²SCAN+rVV10": 5.0, "HSE06+rVV10": 5.0, "rev-vdW-DF2": 5.0, "RPBE": 5.0}, "highest_filled_and_lowest_empty_level_from_the_upper_vacuum_eV": {"r²SCAN+rVV10": [-4.9, -4.26], "HSE06+rVV10": [-5.21, -4.09]}}, "top_of_the_path": {"height_A": -0.55, "nearest_neighbours_A": {"W": [2.18, 2.31, 2.49, 3.18], "S": [2.18, 2.26, 2.39]}, "guest_hirshfeld_moment_muB": 1.76, "guest_bader_charge_e": 0.51, "sheet_bonds_opened": ["S–W from 2.38 to 3.51 Å"], "largest_move_of_a_sheet_atom_A": 0.62, "cell_moment_muB": {"r²SCAN+rVV10": 1.0, "HSE06+rVV10": 1.0, "rev-vdW-DF2": 1.0, "RPBE": 1.0}, "highest_filled_and_lowest_empty_level_from_the_upper_vacuum_eV": {"r²SCAN+rVV10": [-5.38, -5.06], "HSE06+rVV10": [-5.78, -4.95]}, "energy_of_bending_the_sheet_alone_eV": 5.55}, "path": {"about": "From above to below, in r²SCAN+rVV10, without the finer mesh. Energies count from the landing from above, and the images' include the smearing's entropy.", "steps": [{"minimum_eV": 0.0, "height_A": 1.91, "nearest_neighbours_A": {"W": [2.64, 2.64, 2.64]}}, {"hop": "climbed", "top_eV": 5.43, "images_height_A": [1.91, 1.33, 0.36, -0.55, -1.52, -2.44, -2.04, -2.22, -2.33], "images_eV": [0.0, 1.8, 4.22, 5.43, 3.99, 3.08, 3.51, 3.35, 3.26], "images_cell_moment_muB": [3.0, 3.0, 1.0, 1.0, 3.0, 3.0, 3.0, 3.0, 5.0], "its_dips_relaxed": [{"minimum_eV": 2.01, "height_A": -3.35, "nearest_neighbours_A": {"S": [2.55, 2.56, 2.57]}}]}, {"minimum_eV": 3.26, "height_A": -2.33, "nearest_neighbours_A": {"S": [2.06], "W": [2.86, 2.86, 2.86]}}, {"hop": "climbed", "top_eV": 3.55, "images_height_A": [-2.33, -2.24, -2.1, -2.2, -2.87, -3.44, -3.37, -3.47, -3.35], "images_eV": [3.26, 3.36, 3.44, 3.55, 2.42, 2.09, 1.96, 2.08, 2.01], "images_cell_moment_muB": [5.0, 3.0, 3.0, 3.0, 5.0, 5.0, 5.0, 5.0, 5.0], "its_dips_relaxed": [{"minimum_eV": 1.87, "height_A": -3.26, "nearest_neighbours_A": {"S": [2.52, 2.53, 2.54], "W": [3.23]}}]}, {"minimum_eV": 2.01, "height_A": -3.34, "nearest_neighbours_A": {"S": [2.55, 2.56, 2.56]}}], "crosses_this_far_from_the_axis_A": 1.4, "higher_paths_tops_eV": [5.53, 6.26]}, "structures": {"about": "Cartesian positions in Å, from r²SCAN+rVV10, of the guest and of 24 of the sheet's atoms about its way.", "cell": [[14.265, 8.236, 0.0], [-14.265, 8.236, 0.0], [0.0, 0.0, 17.0]], "empty": ["W 3.14 -1.81 -0.03", "W 1.51 0.87 -0.09", "S 3.07 0.00 1.52", "S 3.16 0.02 -1.60", "W -1.51 0.87 -0.09", "S 0.00 0.00 -1.70", "W -3.16 3.64 0.00", "S -1.54 2.66 1.52", "S -1.60 2.73 -1.60", "W 0.00 3.63 -0.03", "S 1.54 2.66 1.52", "S 1.60 2.73 -1.60", "W -1.57 -4.56 0.00", "W -3.14 -1.81 -0.03", "S -1.54 -2.66 1.52", "S -1.56 -2.75 -1.60", "W 0.00 -1.75 -0.09", "S 1.54 -2.66 1.52", "S 1.56 -2.75 -1.60", "S -4.72 -2.72 1.56", "S -4.76 -2.75 -1.56", "W -4.73 0.92 0.01", "S -3.07 0.00 1.52", "S -3.16 0.02 -1.60"], "landing_from_above": ["Mn 0.00 0.00 1.81", "W 3.16 -1.82 -0.03", "W 1.57 0.91 -0.10", "S 3.09 -0.01 1.53", "S 3.20 -0.01 -1.61", "W -1.57 0.91 -0.10", "S 0.00 0.00 -1.66", "W -3.16 3.65 0.00", "S -1.54 2.68 1.53", "S -1.59 2.77 -1.61", "W 0.00 3.65 -0.03", "S 1.54 2.68 1.53", "S 1.59 2.77 -1.61", "W -1.58 -4.56 0.00", "W -3.16 -1.82 -0.03", "S -1.55 -2.67 1.53", "S -1.61 -2.76 -1.61", "W 0.00 -1.81 -0.10", "S 1.55 -2.67 1.53", "S 1.61 -2.76 -1.61", "S -4.73 -2.73 1.56", "S -4.77 -2.76 -1.56", "W -4.74 0.91 0.00", "S -3.09 -0.01 1.53", "S -3.20 -0.01 -1.61"], "landing_from_below": ["Mn -1.64 -0.95 -3.42", "W 3.15 -1.83 -0.04", "W 1.50 0.87 -0.07", "S 3.06 -0.01 1.53", "S 3.16 0.02 -1.59", "W -1.52 0.95 -0.12", "S 0.01 0.00 -1.72", "W -3.16 3.65 0.00", "S -1.54 2.68 1.53", "S -1.60 2.78 -1.63", "W -0.01 3.64 -0.04", "S 1.52 2.66 1.53", "S 1.60 2.73 -1.59", "W -1.57 -4.58 -0.01", "W -3.14 -1.81 -0.04", "S -1.51 -2.66 1.49", "S -1.57 -2.77 -1.62", "W 0.06 -1.79 -0.13", "S 1.55 -2.67 1.52", "S 1.60 -2.78 -1.63", "S -4.71 -2.72 1.55", "S -4.76 -2.75 -1.56", "W -4.75 0.93 -0.01", "S -3.06 0.02 1.49", "S -3.19 0.02 -1.62"], "top_of_the_path": ["Mn -1.30 -0.61 -0.69", "W 3.28 -1.90 -0.14", "W 1.55 0.73 -0.23", "S 3.07 -0.08 1.44", "S 3.28 -0.01 -1.67", "W -1.84 1.34 0.13", "S 0.38 -0.30 -2.04", "W -3.24 3.79 0.11", "S -1.61 2.95 1.80", "S -1.70 2.92 -1.56", "W -0.08 3.66 0.05", "S 1.48 2.50 1.47", "S 1.50 2.70 -1.59", "W -1.54 -4.51 -0.06", "W -3.36 -1.86 -0.07", "S -1.41 -2.45 1.24", "S -1.58 -2.74 -1.73", "W 0.46 -2.07 -0.36", "S 1.72 -2.78 1.46", "S 1.91 -3.02 -1.85", "S -4.79 -2.75 1.61", "S -4.88 -2.77 -1.62", "W -4.81 0.96 0.08", "S -3.24 0.00 1.58", "S -3.25 0.09 -1.60"]}, "run_times": ["relaxation with r²SCAN+rVV10 in our DFT code (3 atoms): 5 s on 8 vCPUs (AMD EPYC).", "starting structures, relaxed by the learned potential PET-MAD-S 1.6 (80 atoms): 53 s on 4 vCPUs (AMD EPYC).", "r²SCAN+rVV10 relaxations in our DFT code, with searches for lower electronic states, 29 runs (80 to 81 atoms): 63 to 1,378 s each on 16 vCPUs (AMD EPYC).", "a search for resting places and paths, by the learned potential PET-MAD-S 1.6 (81 atoms): 1,926 s on 8 vCPUs (AMD EPYC).", "r²SCAN+rVV10 climbing elastic band in our DFT code, with a search for lower electronic states at its top, 5 runs (81 atoms): 1,237 to 2,876 s each on 16 vCPUs (AMD EPYC).", "single points in our DFT code, with searches for lower electronic states, by r²SCAN+rVV10, rev-vdW-DF2, RPBE, 5 runs (1 to 81 atoms): 38 to 658 s each on 16 vCPUs (AMD EPYC).", "HSE06+rVV10 single point in our DFT code, started from r²SCAN+rVV10's, with searches for lower electronic states, 5 runs (1 to 81 atoms): 14 to 36 s each on one H200.", "single points in our DFT code, with searches for lower electronic states, by r²SCAN+rVV10 (80 atoms): 186 s on 16 vCPUs (AMD EPYC).", "r²SCAN+rVV10 relaxation of the solid metal in our DFT code (2 atoms): 13 s on 8 vCPUs (AMD EPYC)."]}